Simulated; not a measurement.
{"formula": "CuMnO2", "space_group": "C2/m", "property": "cell", "units": {"volume": "Å³ per atom", "a": "Å", "b": "Å", "c": "Å", "β": "degrees"}, "notes": ["A calculated cell leaves out zero-point and thermal expansion, unless its method names them.", "The starting structure is a calculated one from the Materials Project, with 4 atoms in the primitive cell.", "The ground states with a U are in r²SCAN+U (U = 1.7 eV on Mn) and PBE+U (U = 3.9 eV on Mn).", "Each ground state has the lowest of a few collinear magnetic orders, which needn't be the real crystal's.", "A method without structure_from relaxed the crystal itself. Its time sums all of its runs on this crystal, with any search of magnetic orders. A method with structure_from starts from that ground state, whose runs its time leaves out, and so does one with relaxed_again_from, which then relaxes the crystal by its own method. Runs on elements and free atoms, which many crystals share, are mostly left out too. Machines differ, so like runs' times can differ severalfold. K-points are counted before symmetry."], "calculated": {"GGAs": [{"method": "AM05", "program": "VASP 6.6.1", "values": {"volume": 11.25, "a": 5.556, "b": 2.845, "c": 5.862, "β": 103.71}, "magnetic_order": "antiferromagnetic"}, {"method": "BLYP", "program": "our DFT code", "values": {"volume": 12.45, "a": 5.914, "b": 2.912, "c": 5.965, "β": 104.2}, "magnetic_order": "antiferromagnetic", "vCPU_hours": 0.48, "longest_run": "Our DFT code, BLYP single point with band energies (8 atoms, 400 k-points, bands at 645 k-points, spin-polarised): 18 s on 16 vCPUs (Intel Xeon)"}, {"method": "PBE", "program": "VASP 6.6.1", "values": {"volume": 11.84, "a": 5.71, "b": 2.884, "c": 5.92, "β": 103.69}, "magnetic_order": "antiferromagnetic"}, {"method": "PBE", "program": "our DFT code", "values": {"volume": 11.82, "a": 5.71, "b": 2.882, "c": 5.917, "β": 103.75}, "magnetic_order": "antiferromagnetic", "vCPU_hours": 0.5, "longest_run": "Our DFT code, PBE single point (16 atoms, 100 k-points, spin-polarised, light settings): 17 s on 16 vCPUs (Intel Xeon)"}, {"method": "PBEsol", "program": "our DFT code", "values": {"volume": 11.14, "a": 5.515, "b": 2.84, "c": 5.859, "β": 103.76}, "magnetic_order": "antiferromagnetic", "vCPU_hours": 0.63, "longest_run": "Our DFT code, PBEsol relaxation (4 atoms, 4,608 k-points, spin-polarised, 5 steps): 45 s on 16 vCPUs (AMD EPYC)"}, {"method": "PBEsol", "program": "VASP 6.6.1", "values": {"volume": 11.17, "a": 5.517, "b": 2.842, "c": 5.864, "β": 103.68}, "magnetic_order": "antiferromagnetic"}, {"method": "revPBE", "program": "our DFT code", "values": {"volume": 12.25, "a": 5.842, "b": 2.903, "c": 5.947, "β": 103.6}, "magnetic_order": "antiferromagnetic", "vCPU_hours": 0.46, "longest_run": "Our DFT code, revPBE relaxation (8 atoms, 192 k-points, spin-polarised, 6 steps): 16 s on 16 vCPUs (Intel Xeon)"}, {"method": "RPBE", "program": "our DFT code", "values": {"volume": 12.42, "a": 5.894, "b": 2.91, "c": 5.959, "β": 103.55}, "magnetic_order": "antiferromagnetic", "vCPU_hours": 0.52, "longest_run": "Our DFT code, RPBE single point with band energies (8 atoms, 400 k-points, bands at 595 k-points, spin-polarised): 29 s on 16 vCPUs (Intel Xeon)"}, {"method": "PBEsol, at 300 K with vibrations, on the crystal relaxed again in that", "program": "Our DFT code; the learned potential PET-OMat", "relaxed_again_from": "r²SCAN+U", "calculation": "quasi-harmonic phonons", "magnetic_order_of_its_ground_state": "antiferromagnetic", "notes": ["Learned potentials only chose its wavevectors and screened its stability."], "values": {"volume": 11.26}, "details": {"volume": "and 11.14 without them"}, "vCPU_hours": 24, "longest_run": "Our DFT code, PBEsol single point (16 atoms, 320 k-points, spin-polarised): 3.6 min on 16 vCPUs (Intel Xeon)"}], "GGAs with dispersion forces": [{"method": "BEEF-vdW", "program": "VASP 6.6.1", "values": {"volume": 12.19, "a": 5.795, "b": 2.911, "c": 5.945, "β": 103.55}, "magnetic_order": "antiferromagnetic"}, {"method": "optB86b-vdW", "program": "VASP 6.6.1", "values": {"volume": 11.42, "a": 5.555, "b": 2.866, "c": 5.905, "β": 103.53}, "magnetic_order": "antiferromagnetic"}, {"method": "optB88-vdW", "program": "VASP 6.6.1", "values": {"volume": 11.6, "a": 5.603, "b": 2.878, "c": 5.926, "β": 103.84}, "magnetic_order": "antiferromagnetic"}, {"method": "PBE+D3", "program": "our DFT code", "values": {"volume": 11.45, "a": 5.57, "b": 2.862, "c": 5.906, "β": 103.47}, "magnetic_order": "antiferromagnetic", "vCPU_hours": 0.65, "longest_run": "Our DFT code, PBE+D3 single point with band energies (8 atoms, 450 k-points, bands at 730 k-points, spin-polarised): 35 s on 16 vCPUs (Intel Xeon)"}, {"method": "rev-vdW-DF2", "program": "VASP 6.6.1", "values": {"volume": 11.48, "a": 5.579, "b": 2.869, "c": 5.909, "β": 103.71}, "magnetic_order": "antiferromagnetic"}, {"method": "revPBE+D3", "program": "our DFT code", "values": {"volume": 11.44, "a": 5.54, "b": 2.863, "c": 5.922, "β": 102.95}, "magnetic_order": "antiferromagnetic", "vCPU_hours": 0.73, "longest_run": "Our DFT code, revPBE+D3 relaxation (4 atoms, 4,608 k-points, spin-polarised, 4 steps): 29 s on 16 vCPUs (Intel Xeon)"}, {"method": "rVV10", "program": "VASP 6.6.1", "values": {"volume": 11.84, "a": 5.656, "b": 2.896, "c": 5.956, "β": 103.92}, "magnetic_order": "antiferromagnetic"}, {"method": "vdW-DF-cx", "program": "VASP 6.6.1", "values": {"volume": 11.26, "a": 5.512, "b": 2.854, "c": 5.885, "β": 103.29}, "magnetic_order": "antiferromagnetic"}, {"method": "vdW-DF2", "program": "VASP 6.6.1", "values": {"volume": 12.63, "a": 5.877, "b": 2.942, "c": 6.024, "β": 104.1}, "magnetic_order": "antiferromagnetic"}, {"method": "vdW-DF3-opt2", "program": "VASP 6.6.1", "values": {"volume": 11.4, "a": 5.554, "b": 2.863, "c": 5.909, "β": 103.96}, "magnetic_order": "antiferromagnetic"}], "meta-GGAs": [{"method": "LAK", "program": "VASP 6.6.1", "values": {"volume": 12.01, "a": 5.725, "b": 2.916, "c": 5.937, "β": 104.21}, "magnetic_order": "antiferromagnetic"}, {"method": "revTPSS", "program": "VASP 6.6.1", "values": {"volume": 11.36, "a": 5.519, "b": 2.867, "c": 5.899, "β": 103.14}, "magnetic_order": "antiferromagnetic"}, {"method": "r²SCAN", "program": "our DFT code", "values": {"volume": 11.45, "a": 5.595, "b": 2.872, "c": 5.872, "β": 103.89}, "magnetic_order": "antiferromagnetic", "vCPU_hours": 0.87, "longest_run": "Our DFT code, r²SCAN single point with band energies (8 atoms, 420 k-points, bands at 730 k-points, spin-polarised): 61 s on 16 vCPUs (Intel Xeon)"}, {"method": "r²SCAN", "program": "VASP 6.6.1", "values": {"volume": 11.46, "a": 5.592, "b": 2.874, "c": 5.88, "β": 104.1}, "magnetic_order": "antiferromagnetic"}, {"method": "r²SCAN", "program": "ABINIT 10.8.3", "values": {"volume": 11.5, "a": 5.588, "b": 2.88, "c": 5.892, "β": 104}, "magnetic_order": "antiferromagnetic"}, {"method": "r²SCAN+D3", "program": "our DFT code", "values": {"volume": 11.31, "a": 5.546, "b": 2.863, "c": 5.864, "β": 103.72}, "magnetic_order": "antiferromagnetic", "vCPU_hours": 0.48, "longest_run": "Our DFT code, r²SCAN+D3 single point with band energies (8 atoms, 450 k-points, bands at 730 k-points, spin-polarised): 18 s on 16 vCPUs (AMD EPYC)"}, {"method": "r²SCAN+D4", "program": "our DFT code", "values": {"volume": 11.42, "a": 5.595, "b": 2.871, "c": 5.863, "β": 103.97}, "magnetic_order": "antiferromagnetic", "vCPU_hours": 0.46, "longest_run": "Our DFT code, r²SCAN+D4 single point with band energies (8 atoms, 420 k-points, bands at 730 k-points, spin-polarised): 15 s on 16 vCPUs (AMD EPYC)"}, {"method": "r²SCAN+rVV10", "program": "our DFT code", "values": {"volume": 11.29, "a": 5.536, "b": 2.863, "c": 5.864, "β": 103.69}, "magnetic_order": "antiferromagnetic", "vCPU_hours": 0.59, "longest_run": "Our DFT code, r²SCAN+rVV10 relaxation (8 atoms, 216 k-points, spin-polarised, 5 steps): 21 s on 16 vCPUs (Intel Xeon)"}, {"method": "SCAN", "program": "VASP 6.6.1", "values": {"volume": 11.38, "a": 5.583, "b": 2.869, "c": 5.857, "β": 103.96}, "magnetic_order": "antiferromagnetic"}], "functionals with a Hubbard U": [{"method": "PBE+U", "program": "our DFT code", "values": {"volume": 12.19, "a": 5.771, "b": 2.95, "c": 5.903, "β": 103.9}, "magnetic_order": "antiferromagnetic", "vCPU_hours": 0.53, "longest_run": "Our DFT code, PBE+U single point with band energies (8 atoms, 400 k-points, bands at 646 k-points, spin-polarised): 23 s on 16 vCPUs (AMD EPYC)"}, {"method": "r²SCAN+U", "program": "our DFT code", "values": {"volume": 11.58, "a": 5.618, "b": 2.895, "c": 5.869, "β": 103.96}, "magnetic_order": "antiferromagnetic", "vCPU_hours": 0.91, "longest_run": "Our DFT code, r²SCAN+U relaxation (4 atoms, 384 k-points, spin-polarised, 6 steps): 37 s on 4 vCPUs (AMD EPYC)"}, {"method": "r²SCAN+U, at 300 K with vibrations", "program": "Our DFT code; the learned potential PET-OMat", "structure_from": "r²SCAN+U", "calculation": "quasi-harmonic phonons", "magnetic_order_of_its_ground_state": "antiferromagnetic", "notes": ["Learned potentials only chose its wavevectors and screened its stability."], "values": {"volume": 11.7}, "details": {"volume": "and 11.58 without them"}, "vCPU_hours": 89, "longest_run": "Our DFT code, r²SCAN+U single point (24 atoms, 210 k-points, spin-polarised): 6.5 min on 16 vCPUs (AMD EPYC)"}], "hybrid functionals": [{"method": "B3LYP", "program": "our DFT code", "values": {"volume": 12.08, "a": 5.816, "b": 2.897, "c": 5.923, "β": 104.47}, "magnetic_order": "antiferromagnetic", "vCPU_hours": 2.9, "longest_run": "Our DFT code, B3LYP single point (8 atoms, 96 k-points, spin-polarised): 2.5 min on 16 vCPUs (AMD EPYC)"}, {"method": "HSE06", "program": "our DFT code", "values": {"volume": 11.63, "a": 5.68, "b": 2.875, "c": 5.876, "β": 104.09}, "magnetic_order": "antiferromagnetic", "vCPU_hours": 2.1, "longest_run": "Our DFT code, HSE06 single point (8 atoms, 96 k-points, spin-polarised): 2.0 min on 16 vCPUs (AMD EPYC)"}, {"method": "HSE06+D3", "program": "our DFT code", "values": {"volume": 11.28, "a": 5.559, "b": 2.855, "c": 5.854, "β": 103.7}, "magnetic_order": "antiferromagnetic", "vCPU_hours": 2.1, "longest_run": "Our DFT code, HSE06+D3 single point (8 atoms, 96 k-points, spin-polarised): 1.8 min on 16 vCPUs (Intel Xeon)"}, {"method": "HSEsol", "program": "our DFT code", "values": {"volume": 11.23, "a": 5.578, "b": 2.849, "c": 5.824, "β": 104}, "magnetic_order": "antiferromagnetic", "vCPU_hours": 5.5, "longest_run": "Our DFT code, HSEsol relaxation (8 atoms, 96 k-points, spin-polarised, 6 steps): 8.4 min on 16 vCPUs (Intel Xeon)"}, {"method": "PBE0", "program": "our DFT code", "values": {"volume": 11.63, "a": 5.679, "b": 2.874, "c": 5.876, "β": 104.11}, "magnetic_order": "antiferromagnetic", "vCPU_hours": 3.3, "longest_run": "Our DFT code, PBE0 single point (8 atoms, 96 k-points, spin-polarised): 4.5 min on 16 vCPUs (AMD EPYC)"}, {"method": "r²SCAN0", "program": "our DFT code", "values": {"volume": 11.39, "a": 5.599, "b": 2.867, "c": 5.856, "β": 104.21}, "magnetic_order": "antiferromagnetic", "vCPU_hours": 3.5, "longest_run": "Our DFT code, r²SCAN0 single point (8 atoms, 96 k-points, spin-polarised): 5.8 min on 16 vCPUs (Intel Xeon)"}, {"method": "r²SCANh", "program": "our DFT code", "values": {"volume": 11.43, "a": 5.601, "b": 2.87, "c": 5.863, "β": 103.97}, "magnetic_order": "antiferromagnetic", "vCPU_hours": 2.4, "longest_run": "Our DFT code, r²SCANh single point (8 atoms, 96 k-points, spin-polarised): 2.4 min on 16 vCPUs (Intel Xeon)"}]}, "without_a_value": [{"methods": ["r²SCAN-L in VASP"], "why": "Our set-up doesn't run it."}, {"methods": ["OFR2 in VASP"], "why": "Our set-up doesn't run it."}, {"methods": ["AFQMC on the volume"], "why": "Our set-up doesn't run it: As it's set up here, AFQMC walks closed shells at one k-point, so it takes only an insulator without moments, and this crystal isn't one."}]}